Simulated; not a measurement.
{"formula": "TaCo2Ni", "space_group": "I-4m2", "property": "magnetic ground state among collinear orders", "method": {"name": "r²SCAN", "program": "dft", "known_error": "On metals of V to Ni other than oxides and halides in our tests, it told rightly whether a magnet has a net moment or is an antiferromagnet in 82 of 96, made strong magnets' net moments 14% too large on average, and gave moments to 13 of 22 that have no magnetic order. Its competing phases and elements may have used any of our builds. Put on one zero, their energies agreed within 0.13 meV per atom in nine of ten, but about one magnetic run in fifty ended in another state."}, "notes": ["The moments are spins alone, and a site's is that within a sphere whose radius is about 0.4 of its atom's shortest bond.", "A label such as Co1 counts that element's sites, in the structure's order.", "The values with spin–orbit coupling rest on a further run, with no atom moved and the spins started along c. All the others leave it out.", "Moments that are too large can reverse the polarisation's sign, as they do in iron.", "r²SCAN puts the magnetic metals Cr, Fe and Co too low in energy beside many of their compounds, so one that has been made can seem unstable, most of all where that element is among its competing phases.", "In our tests r²SCAN made most magnetic metals' net moments too large, a few by over half. A weak moment can be several times too large, and even a large one may not be real."], "caution": "Some of these results are doubtful; see the notes after them.", "values": {"magnetic_order": "ferromagnetic", "kind_of_order_is_decided_in_this_method": true, "net_moment_μB_per_formula_unit": 2.07, "magnetisation_T": 0.5, "site_moments_μB": {"Ta": -0.24, "Co1": 1.43, "Co2": 1.16, "Ni": 0.06}, "spin_polarisation_at_fermi_level_percent": -33, "with_spin_orbit": {"sizes_of_spin_moments_μB": {"Ta": 0.24, "Co": {"from": 1.16, "to": 1.42}}, "net_spin_moment_μB_per_formula_unit": 2.07}, "without_it_on_the_same_k_points": {"sizes_of_spin_moments_μB": {"Ta": 0.24, "Co": {"from": 1.16, "to": 1.43}}, "net_spin_moment_μB_per_formula_unit": 2.07}, "list_of_orders": [{"order": "parallel spins", "energy_meV_per_magnetic_atom": 0}, {"order": "spins opposed in 1/4 of the Co1–Co2 pairs at 2.58 Å, half of the Co2–Co2 pairs at 3.64 Å and 3/4 of the Co1–Co2 pairs at 5.79 Å", "energy_meV_per_magnetic_atom": 57}, {"order": "spins opposed in 1/4 of the Co1–Co2 pairs at 2.58 Å, half of the Co2–Co2 pairs at 3.64 Å and 1/4 of the Co1–Co2 pairs at 5.79 Å", "energy_meV_per_magnetic_atom": 58}]}, "structure": {"cell": {"a": 3.642, "c": 7.318}, "sites": [["Ta", "2a", 0, 0, 0], ["Co", "2b", 0, 0, 0.5], ["Co", "2c", 0, 0.5, 0.25], ["Ni", "2d", 0, 0.5, 0.75]], "relaxed_in": "r²SCAN", "starting_structure": "a calculated one from the Alexandria database"}, "ground_state": {"method": "r²SCAN", "program": "dft", "energy_above_hull_meV_per_atom": 39}, "notes_on_the_results": {"notes": ["By their coarse meshes of k-points, the list's energies can be several meV off.", "The polarisation is averaged over about 0.1 eV, and is negative since it favours the minority spin.", "The crystal lies 39 meV per atom above another structure of this formula, one from our own calculations in space group Cmcm.", "This is the lowest state found from 11 collinear starts. The list's distances and energies, per Co, are from rougher runs with fewer k-points, on the structure relaxed from parallel spins. With the two compared states relaxed and with the full k-points, the best other state lies 38 meV per Co higher. The list leaves out further states, from +98 up.", "The best other state, which lay at +57 meV per Co in the rougher runs, has relaxed into a structure that differs from the ground state's by a strain of up to 3.5% and shifts of up to 0.06 Å. A start with parallel spins that is relaxed from there reaches no clearly lower form."]}}